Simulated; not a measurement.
{"series": "Hf0.5Zr0.5O2 with 2n Y on cation sites, n Ce on cation sites and n anion vacancies, in a cell of 32 formula units, stress-free", "what_changes": "the number n", "about": "These values are gathered from the members' own records, and the series may have further members that aren't given here. A pair of members is compared in the methods that have both. The methods disagree on it if two put it in opposite orders, each by more than any stated margin, and it's otherwise too close to tell if one is within that margin. Signs are counted likewise. A percentage is null where the mean size is within the margin. Agreement between methods doesn't show that they're right.", "quantities": [{"quantity": "the monoclinic (P2₁/c) phase's energy over the polar phase's, in meV per formula unit"}, {"quantity": "the tetragonal (P4₂/nmc) phase's energy over the polar phase's, in meV per formula unit"}, {"quantity": "the polar phase's gap, in eV", "methods_and_checks": ["DFT, from structures that the learned potential PET-MAD proposed. Each semilocal functional has its own relaxations, and any other method is a single point on those of r²SCAN+rVV10. The gap counts a defect's level. The nearest checks against measurements follow. The HSE06 gap, against a film of Hf0.5Zr0.5O2: 6% too high on 1 value (mark 10%). This met our marks."], "agreement": {"margin": 0.03, "all methods": {"on_each_pair's_order": {"agree": 3, "disagree": 0}}, "r²SCAN against r²SCAN+rVV10": {"on_each_pair's_order": {"agree": 3, "disagree": 0}, "mean_difference": -0.0267, "mean_absolute_difference_as_percent_of_the_mean_size": 0.9}, "PBEsol against r²SCAN+rVV10": {"on_each_pair's_order": {"agree": 3, "disagree": 0}, "mean_difference": -0.353, "mean_absolute_difference_as_percent_of_the_mean_size": 11.8}, "HSE06 against r²SCAN+rVV10": {"on_each_pair's_order": {"agree": 3, "disagree": 0}, "mean_difference": 1.41, "mean_absolute_difference_as_percent_of_the_mean_size": 47.2}, "LDA against r²SCAN+rVV10": {"on_each_pair's_order": {"agree": 1, "disagree": 0}, "mean_difference": -0.37, "mean_absolute_difference_as_percent_of_the_mean_size": 11.2}}}, {"quantity": "the barrier to uniform reversal by the tetragonal structure, in meV per formula unit"}, {"quantity": "the barrier to uniform reversal across the cation planes, in meV per formula unit"}, {"quantity": "the barrier on the lowest free path found, in meV per formula unit"}, {"quantity": "the polarisation that reverses by the tetragonal structure, in μC/cm²", "methods_and_checks": ["DFT, from structures that the learned potential PET-MAD proposed. Each semilocal functional has its own relaxations, and any other method is a single point on those of r²SCAN+rVV10. The nearest checks against measurements follow, for r²SCAN+rVV10. The polarisation by the tetragonal route, against spontaneous ones inferred from Y-doped HfO2 films: 12% off on 3 values (mark 20%). This met our marks. That polarisation, against √3 times the remanent one of (111) HfO2 films with Ce, Y or Zr: 2.1 times as large on 5 values (mark 20%); the changes are 46% off; 2 of 2 go the right way. This missed our marks. A remanent value counts only the part of a film that is polar and switches."], "agreement": {"margin": 0.3, "all methods": {"on_each_pair's_order": {"agree": 1, "disagree": 0}}, "r²SCAN against r²SCAN+rVV10": {"on_each_pair's_order": {"agree": 1, "disagree": 0}, "mean_difference": -1.7, "mean_absolute_difference_as_percent_of_the_mean_size": 3.4}, "PBEsol against r²SCAN+rVV10": {"on_each_pair's_order": {"agree": 1, "disagree": 0}, "mean_difference": 0.6, "mean_absolute_difference_as_percent_of_the_mean_size": 1.2}, "LDA against r²SCAN+rVV10": {"on_each_pair's_order": {"agree": 1, "disagree": 0}, "mean_difference": 2.45, "mean_absolute_difference_as_percent_of_the_mean_size": 4.9}}}, {"quantity": "the polarisation that reverses across the cation planes, in μC/cm²", "methods_and_checks": ["DFT, from structures that the learned potential PET-MAD proposed. Each semilocal functional has its own relaxations, and any other method is a single point on those of r²SCAN+rVV10. The nearest checks against measurements follow, for r²SCAN+rVV10. The polarisation by the tetragonal route, against spontaneous ones inferred from Y-doped HfO2 films: 12% off on 3 values (mark 20%). This met our marks. That polarisation, against √3 times the remanent one of (111) HfO2 films with Ce, Y or Zr: 2.1 times as large on 5 values (mark 20%); the changes are 46% off; 2 of 2 go the right way. This missed our marks. A remanent value counts only the part of a film that is polar and switches."]}]}